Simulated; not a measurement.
{"material": "amorphous Al₂Hf₂O₇ on monolayer MoS₂", "family": "amorphous insulators on monolayer channels", "design": {"channel": "MoS2", "host": "Hf", "guest": "Al", "share": 0.5, "nitrogen": 0}, "what": "one periodic stack of amorphous Al₂Hf₂O₇ and monolayer MoS₂, with two interfaces", "formula": "Al22Hf22Mo12H8O81S24", "method": "A stack is periodic, with one perfect trigonal prismatic sheet of 12 formula units between the two faces of a film of the insulator. The film was melted and quenched alone by the learned potential PET-MAD, with every mass set to 25 u, and four hydrogens on each face, which extra anions balance (two H₂O in an oxide). Restraints kept it within 21 Å, the anions apart, and each hydrogen on an anion near its face. That potential, with D3's dispersion, laid the sheet on the film and set the stack's height. Then r²SCAN+rVV10 relaxed its atoms for up to about eight steps at Γ, and r²SCAN at one other k-point lined up the sheet and the film's middle by the potentials at their atoms. The insulator's edges are medians over 6 cells of the glass alone, which PET-MAD quenched and r²SCAN relaxed. They are from PBE0 with 1/ε∞ of exact exchange, in one snapshot of PET-MAD's zero-point and 300 K vibrations. The sheet is cut from the 2H crystal, as r²SCAN+rVV10 relaxes that. Its edges are the free sheet's in HSE06, each moved as spin–orbit coupling moves r²SCAN's. The code is our DFT code, but for the crystal, the spin–orbit shifts and the glass's ε∞, which are VASP's.", "check_against_measurements": {"summary": "This method failed its check, against 20 barriers for holes by photoemission on MoS₂ and WS₂ of one or more layers. A change of insulator was 1.31 eV off (root mean square), where 0.5 was allowed and predicting no change gives 1.28. The values were 1.0 eV off, and the worst, one each of TiO₂ and ZnO, 2.5 eV. Three changes of channel on silica were 0.95 eV off, against 0.57. Six conduction edges by internal photoemission were from 0.4 eV too low to 1.4 eV too high. These figures are from before hydrogen was tethered to the anions in the melt. The channel's gap, which the barrier for electrons subtracts, is unchecked, as are the density, the permittivity and the bonds.", "properties": {}}, "caveats": ["The barriers rest on the dipoles of the film's faces, which the potential and the assumed amount of hydrogen set, and the standard errors leave that out. The potential feels no long-range field, and nothing keeps a film unpolarised. So a stack's barriers are for the film's middle, between faces whose own can differ by 2 eV. An insulator that is grown on a sheet may meet it quite differently, and its screening of the sheet's gap isn't included.", "A stack has a gap if r²SCAN gives it over 0.3 eV at its one k-point. The others are averaged in, and the mean is unsound if they are the majority.", "By our own rule, a cell is partly crystallised if its cations' strongest Bragg peak is over half a perfect crystal's. Glassy ones have 0.15 to 0.4 of it, and some lie between.", "The hybrid's gaps of these glasses can miss those of real films by about 2 eV either way. Silica's is 9.9 eV against a measured 8.9 (Afanas'ev and Stesmans, 2000).", "The quick quench leaves defects in some films, such as molecules of water, or silicon with under four anions."], "against_photoemission": "This very pair wasn't compared. In the check's Al₀.₅₇Hf₀.₄₃O₁.₇₂ on multilayer MoS₂, the barrier for holes is 0.18 eV below one group's measured value. This design may miss by another amount.", "this_stack": {"electron_barrier_ev": 2.096, "hole_barrier_ev": 2.458, "r2scan_gap_at_one_k_point_ev": 2.12}, "mean_of_all_stacks": {"electron_barrier_ev": 2.344, "hole_barrier_ev": 2.21, "percent_with_a_gap": 100.0}, "partly_crystallised": false, "strongest_bragg_peak_of_the_cations": 0.303, "closest_pair_across_without_hydrogen": {"atoms": "S–O", "angstrom": 3.02}, "hydrogens_on_no_anion": 0, "oxygens_with_two_or_more_hydrogens": 1, "quench_ps": 13.8, "structure_from_learned_potential": {"lattice_angstrom": [[11.0, 0.0, 0.0], [-5.5, 9.526, 0.0], [0.0, 0.0, 25.876]], "sites_fractional": [["Mo", 0.1574, 0.6626, 0.0621], ["S", 0.8236, 0.3287, 0.0018], ["S", 0.8228, 0.3284, 0.1219], ["Mo", 0.3247, 0.9955, 0.0614], ["S", 0.9918, 0.6627, 0.0022], ["S", 0.9911, 0.6623, 0.1221], ["Mo", 0.1565, 0.1621, 0.0615], ["S", 0.8235, 0.8282, 0.0018], ["S", 0.8224, 0.8285, 0.1213], ["Mo", 0.323, 0.4956, 0.0619], ["S", 0.9899, 0.1625, 0.0016], ["S", 0.9898, 0.1619, 0.1218], ["Mo", 0.4896, 0.829, 0.0618], ["S", 0.1548, 0.495, 0.0027], ["S", 0.1562, 0.4952, 0.1222], ["Mo", 0.49, 0.3279, 0.0613], ["S", 0.1568, 0.995, 0.0017], ["S", 0.1584, 0.996, 0.1211], ["Mo", 0.6557, 0.6612, 0.0617], ["S", 0.3234, 0.3292, 0.0015], ["S", 0.3238, 0.3287, 0.1215], ["Mo", 0.823, 0.9956, 0.0616], ["S", 0.4893, 0.6626, 0.0019], ["S", 0.4902, 0.6627, 0.122], ["Mo", 0.6563, 0.1621, 0.0615], ["S", 0.3234, 0.8284, 0.0017], ["S", 0.324, 0.8297, 0.1219], ["Mo", 0.8238, 0.4954, 0.062], ["S", 0.4904, 0.1618, 0.0013], ["S", 0.4906, 0.1627, 0.1215], ["Mo", 0.9904, 0.8281, 0.062], ["S", 0.6561, 0.4948, 0.0018], ["S", 0.6555, 0.4945, 0.1216], ["Mo", 0.9893, 0.3282, 0.062], ["S", 0.6559, 0.9951, 0.0016], ["S", 0.6566, 0.996, 0.1217], ["Al", 0.3031, 0.9275, 0.4281], ["O", 0.1475, 0.055, 0.6678], ["Hf", 0.8317, 0.0104, 0.594], ["Al", 0.1448, 0.5108, 0.8528], ["Al", 0.2561, 0.2169, 0.6334], ["O", 0.5229, 0.6738, 0.7825], ["O", 0.0681, 0.6272, 0.8525], ["O", 0.5402, 0.2755, 0.5044], ["O", 0.3573, 0.621, 0.705], ["O", 0.3654, 0.0057, 0.6745], ["O", 0.6312, 0.7068, 0.3948], ["O", 0.6934, 0.389, 0.76], ["Hf", 0.0624, 0.5906, 0.447], ["O", 0.8239, 0.6563, 0.2172], ["O", 0.8705, 0.457, 0.295], ["O", 0.6398, 0.6033, 0.7077], ["O", 0.2822, 0.5374, 0.893], ["Hf", 0.5537, 0.6657, 0.5641], ["Hf", 0.354, 0.1037, 0.5353], ["O", 0.4339, 0.7698, 0.5584], ["O", 0.2131, 0.4279, 0.3258], ["Al", 0.8787, 0.4346, 0.3605], ["O", 0.7091, 0.9167, 0.8387], ["O", 0.1463, 0.9843, 0.5001], ["O", 0.1655, 0.5337, 0.5809], ["O", 0.3495, 0.4956, 0.4182], ["Hf", 0.8659, 0.2763, 0.5056], ["O", 0.6634, 0.1355, 0.4648], ["O", 0.831, 0.5512, 0.8969], ["Hf", 0.194, 0.378, 0.544], ["Al", 0.9851, 0.7738, 0.3644], ["Al", 0.3475, 0.5654, 0.7698], ["Al", 0.5087, 0.1295, 0.6355], ["O", 0.7384, 0.1113, 0.5564], ["O", 0.7006, 0.9708, 0.3724], ["Hf", 0.3972, 0.987, 0.7472], ["O", 0.4353, 0.719, 0.3231], ["O", 0.7792, 0.494, 0.668], ["O", 0.1431, 0.8899, 0.3956], ["O", 0.7424, 0.8141, 0.2874], ["O", 0.8492, 0.2038, 0.7567], ["O", 0.9873, 0.1992, 0.5474], ["O", 0.9612, 0.5735, 0.7483], ["O", 0.6728, 0.5479, 0.5824], ["Al", 0.6561, 0.7428, 0.8278], ["O", 0.238, 0.6185, 0.7973], ["Hf", 0.2426, 0.7455, 0.5694], ["O", 0.938, 0.9983, 0.4701], ["O", 0.9767, 0.722, 0.6048], ["Hf", 0.5498, 0.2238, 0.4274], ["O", 0.6589, 0.206, 0.674], ["Hf", 0.5774, 0.7528, 0.6974], ["O", 0.0745, 0.14, 0.7512], ["O", 0.3901, 0.4989, 0.5368], ["O", 0.0399, 0.3993, 0.7072], ["Al", 0.0642, 0.0904, 0.5236], ["O", 0.9661, 0.9477, 0.5692], ["O", 0.2089, 0.9179, 0.5845], ["O", 0.0909, 0.4398, 0.4862], ["O", 0.482, 0.5753, 0.6341], ["O", 0.6092, 0.6062, 0.4877], ["Al", 0.5216, 0.5386, 0.426], ["Al", 0.8882, 0.5975, 0.2642], ["O", 0.9114, 0.2148, 0.4374], ["O", 0.465, 0.9932, 0.3923], ["O", 0.7254, 0.2669, 0.3764], ["O", 0.3725, 0.9463, 0.4941], ["Al", 0.9624, 0.9994, 0.7066], ["Al", 0.0474, 0.2911, 0.7671], ["O", 0.5582, 0.3596, 0.8518], ["Hf", 0.144, 0.3524, 0.4109], ["O", 0.4831, 0.0461, 0.5763], ["Hf", 0.5636, 0.9607, 0.5202], ["O", 0.3391, 0.1184, 0.4324], ["Hf", 0.1341, 0.8623, 0.66], ["O", 0.9705, 0.7598, 0.2975], ["O", 0.4469, 0.2453, 0.613], ["O", 0.2018, 0.7146, 0.6479], ["O", 0.9846, 0.9778, 0.2234], ["O", 0.8997, 0.8668, 0.3865], ["O", 0.032, 0.3506, 0.8277], ["O", 0.8203, 0.4297, 0.5589], ["O", 0.956, 0.8227, 0.7073], ["O", 0.2545, 0.3823, 0.771], ["O", 0.6012, 0.63, 0.8842], ["Al", 0.7517, 0.131, 0.4037], ["Hf", 0.552, 0.4485, 0.6531], ["Al", 0.0241, 0.8254, 0.5416], ["O", 0.7043, 0.86, 0.5339], ["Hf", 0.1947, 0.512, 0.6583], ["Al", 0.2682, 0.2371, 0.7472], ["Hf", 0.7127, 0.4864, 0.5034], ["O", 0.376, 0.1667, 0.7707], ["O", 0.2276, 0.189, 0.5637], ["O", 0.5691, 0.844, 0.4592], ["Al", 0.8351, 0.5527, 0.6046], ["O", 0.1184, 0.1841, 0.3731], ["Hf", 0.7622, 0.8124, 0.4642], ["O", 0.7687, 0.902, 0.7348], ["Al", 0.1142, 0.6713, 0.7849], ["Al", 0.5521, 0.2637, 0.7996], ["O", 0.8667, 0.7158, 0.4991], ["Hf", 0.6976, 0.0149, 0.7785], ["Al", 0.8723, 0.817, 0.2498], ["O", 0.9143, 0.0811, 0.6597], ["O", 0.5937, 0.4244, 0.4211], ["O", 0.2654, 0.7398, 0.421], ["O", 0.3673, 0.3173, 0.6901], ["Hf", 0.1099, 0.0503, 0.4231], ["O", 0.8441, 0.4343, 0.4654], ["Hf", 0.8178, 0.3468, 0.7156], ["O", 0.1007, 0.7092, 0.5134], ["O", 0.6585, 0.84, 0.6295], ["O", 0.7648, 0.6636, 0.8125], ["O", 0.5242, 0.9022, 0.7324], ["Al", 0.7486, 0.847, 0.351], ["O", 0.2017, 0.8369, 0.7552], ["O", 0.9322, 0.6083, 0.39], ["O", 0.1678, 0.2374, 0.4738], ["Hf", 0.4682, 0.8103, 0.392], ["O", 0.5679, 0.107, 0.7958], ["O", 0.0382, 0.4538, 0.3867], ["O", 0.201, 0.3482, 0.6256], ["Al", 0.6831, 0.5278, 0.8642], ["Hf", 0.8178, 0.6344, 0.7403], ["H", 0.5025, 0.7302, 0.2968], ["H", 0.069, 0.9923, 0.2071], ["H", 0.2887, 0.5257, 0.3223], ["H", 0.2412, 0.369, 0.3082], ["H", 0.8173, 0.4804, 0.9218], ["H", 0.9766, 0.6026, 0.8699], ["H", 0.5046, 0.5911, 0.8956], ["H", 0.2612, 0.466, 0.9184]]}, "structure_after_r2scan": {"lattice_angstrom": [[11.0, 0.0, 0.0], [-5.5, 9.526, 0.0], [0.0, 0.0, 25.876]], "sites_fractional": [["Mo", 0.1461, 0.6656, 0.0602], ["S", 0.8124, 0.3322, 0.9999], ["S", 0.8117, 0.3317, 0.1206], ["Mo", 0.3128, 0.9986, 0.0596], ["S", 0.9801, 0.6663, 0.0003], ["S", 0.9801, 0.6653, 0.1205], ["Mo", 0.145, 0.1654, 0.0599], ["S", 0.8123, 0.8315, 0.9996], ["S", 0.8111, 0.8312, 0.1203], ["Mo", 0.3119, 0.4985, 0.06], ["S", 0.9784, 0.1652, 0.9996], ["S", 0.9786, 0.1646, 0.1206], ["Mo", 0.4792, 0.8321, 0.06], ["S", 0.1438, 0.4979, 0.0002], ["S", 0.1454, 0.4984, 0.1206], ["Mo", 0.4786, 0.3315, 0.0596], ["S", 0.1449, 0.9982, 0.9997], ["S", 0.1469, 0.9992, 0.1198], ["Mo", 0.6454, 0.6649, 0.06], ["S", 0.3116, 0.332, 0.9994], ["S", 0.3122, 0.3318, 0.1202], ["Mo", 0.8122, 0.9983, 0.06], ["S", 0.4787, 0.6652, 0.9999], ["S", 0.4788, 0.6652, 0.1204], ["Mo", 0.6453, 0.1651, 0.0599], ["S", 0.3125, 0.8315, 0.9994], ["S", 0.3129, 0.8326, 0.1203], ["Mo", 0.8125, 0.4991, 0.0603], ["S", 0.4791, 0.1651, 0.9992], ["S", 0.4787, 0.1652, 0.1201], ["Mo", 0.9786, 0.8317, 0.0604], ["S", 0.6454, 0.4983, 0.9998], ["S", 0.6446, 0.4977, 0.1203], ["Mo", 0.9784, 0.3313, 0.0603], ["S", 0.6457, 0.9986, 0.9996], ["S", 0.6457, 0.9987, 0.1204], ["Al", 0.3063, 0.9261, 0.4286], ["O", 0.1512, 0.0557, 0.6685], ["Hf", 0.8365, 0.0102, 0.5942], ["Al", 0.1489, 0.5084, 0.8532], ["Al", 0.2585, 0.2172, 0.6337], ["O", 0.5266, 0.6738, 0.7832], ["O", 0.0731, 0.6254, 0.8538], ["O", 0.5446, 0.2731, 0.5052], ["O", 0.3623, 0.621, 0.7052], ["O", 0.3677, 0.005, 0.6754], ["O", 0.6331, 0.705, 0.3953], ["O", 0.6958, 0.3892, 0.7609], ["Hf", 0.0632, 0.5902, 0.4481], ["O", 0.8231, 0.6527, 0.2181], ["O", 0.8717, 0.4554, 0.2961], ["O", 0.6426, 0.6025, 0.708], ["O", 0.2877, 0.5279, 0.8914], ["Hf", 0.5563, 0.6655, 0.5642], ["Hf", 0.358, 0.1039, 0.5372], ["O", 0.4378, 0.7687, 0.5583], ["O", 0.2192, 0.4298, 0.3259], ["Al", 0.8805, 0.4333, 0.3615], ["O", 0.7108, 0.9175, 0.8391], ["O", 0.1516, 0.9853, 0.5005], ["O", 0.1724, 0.5369, 0.5811], ["O", 0.3527, 0.503, 0.4193], ["Hf", 0.8687, 0.2755, 0.5061], ["O", 0.6669, 0.1339, 0.4656], ["O", 0.8315, 0.5445, 0.8952], ["Hf", 0.1972, 0.379, 0.5444], ["Al", 0.9873, 0.7726, 0.3651], ["Al", 0.3516, 0.565, 0.7701], ["Al", 0.5111, 0.1282, 0.6366], ["O", 0.7417, 0.1115, 0.5574], ["O", 0.7052, 0.9686, 0.3742], ["Hf", 0.4003, 0.9865, 0.7479], ["O", 0.4409, 0.7213, 0.3234], ["O", 0.7843, 0.4952, 0.6689], ["O", 0.1455, 0.8878, 0.3964], ["O", 0.7419, 0.8106, 0.2879], ["O", 0.8522, 0.2033, 0.7565], ["O", 0.9915, 0.1989, 0.5477], ["O", 0.9636, 0.5734, 0.7498], ["O", 0.6757, 0.5453, 0.5829], ["Al", 0.6589, 0.7436, 0.8289], ["O", 0.2413, 0.617, 0.7976], ["Hf", 0.2485, 0.7484, 0.5697], ["O", 0.9425, 0.9976, 0.4706], ["O", 0.9797, 0.7225, 0.6056], ["Hf", 0.5523, 0.2217, 0.4279], ["O", 0.6603, 0.2064, 0.6753], ["Hf", 0.5824, 0.7543, 0.6979], ["O", 0.0768, 0.1391, 0.7517], ["O", 0.3942, 0.4959, 0.5375], ["O", 0.0435, 0.4019, 0.7069], ["Al", 0.0686, 0.0905, 0.5238], ["O", 0.9711, 0.9479, 0.5697], ["O", 0.212, 0.9186, 0.5854], ["O", 0.0932, 0.4399, 0.4869], ["O", 0.4848, 0.5742, 0.6341], ["O", 0.613, 0.6059, 0.4881], ["Al", 0.5232, 0.5377, 0.4269], ["Al", 0.8874, 0.5947, 0.2652], ["O", 0.9147, 0.2147, 0.4379], ["O", 0.4685, 0.9883, 0.3939], ["O", 0.7282, 0.2651, 0.3775], ["O", 0.3757, 0.9464, 0.4951], ["Al", 0.9656, 0.9984, 0.7071], ["Al", 0.0503, 0.2908, 0.7668], ["O", 0.5568, 0.3582, 0.8519], ["Hf", 0.1466, 0.3525, 0.4111], ["O", 0.4848, 0.0413, 0.578], ["Hf", 0.5679, 0.9614, 0.5208], ["O", 0.3422, 0.1167, 0.4317], ["Hf", 0.1379, 0.863, 0.6607], ["O", 0.9698, 0.7573, 0.2983], ["O", 0.4484, 0.2422, 0.6128], ["O", 0.2065, 0.7164, 0.6484], ["O", 0.9833, 0.9749, 0.2244], ["O", 0.9016, 0.865, 0.3868], ["O", 0.035, 0.3496, 0.8274], ["O", 0.8256, 0.43, 0.5598], ["O", 0.9592, 0.8226, 0.7081], ["O", 0.2576, 0.3819, 0.77], ["O", 0.6037, 0.6295, 0.8849], ["Al", 0.7542, 0.1286, 0.4045], ["Hf", 0.5555, 0.4491, 0.6533], ["Al", 0.028, 0.8255, 0.5422], ["O", 0.7092, 0.8599, 0.5344], ["Hf", 0.1999, 0.5142, 0.6584], ["Al", 0.2703, 0.2352, 0.747], ["Hf", 0.7152, 0.4854, 0.5043], ["O", 0.3789, 0.1659, 0.7706], ["O", 0.2308, 0.1896, 0.564], ["O", 0.5728, 0.8424, 0.4602], ["Al", 0.8389, 0.5529, 0.6053], ["O", 0.1229, 0.1852, 0.3734], ["Hf", 0.7659, 0.8126, 0.4644], ["O", 0.7723, 0.9019, 0.7352], ["Al", 0.1176, 0.6702, 0.786], ["Al", 0.5539, 0.2626, 0.8], ["O", 0.8703, 0.7153, 0.5], ["Hf", 0.7001, 0.0151, 0.7789], ["Al", 0.8715, 0.8133, 0.2502], ["O", 0.9184, 0.08, 0.66], ["O", 0.5929, 0.4217, 0.4218], ["O", 0.2662, 0.7375, 0.4229], ["O", 0.3714, 0.3167, 0.6902], ["Hf", 0.1145, 0.051, 0.4233], ["O", 0.8451, 0.4325, 0.466], ["Hf", 0.8208, 0.3475, 0.7167], ["O", 0.1049, 0.7102, 0.5143], ["O", 0.6631, 0.8389, 0.6297], ["O", 0.7662, 0.6634, 0.813], ["O", 0.5278, 0.9023, 0.7326], ["Al", 0.7498, 0.8448, 0.3514], ["O", 0.2056, 0.8364, 0.7566], ["O", 0.9333, 0.6072, 0.391], ["O", 0.1721, 0.2384, 0.4737], ["Hf", 0.4675, 0.8024, 0.394], ["O", 0.5715, 0.1071, 0.7965], ["O", 0.0404, 0.4534, 0.3875], ["O", 0.2046, 0.3491, 0.6262], ["Al", 0.6834, 0.5261, 0.8642], ["Hf", 0.8203, 0.6342, 0.7411], ["H", 0.507, 0.7324, 0.2966], ["H", 0.0701, 0.995, 0.2086], ["H", 0.2971, 0.5266, 0.3219], ["H", 0.2424, 0.3678, 0.3077], ["H", 0.817, 0.4709, 0.9189], ["H", 0.9807, 0.5999, 0.8704], ["H", 0.508, 0.5925, 0.8971], ["H", 0.2681, 0.4485, 0.9127]]}, "definitions": "The barrier for holes is the channel's valence edge less the insulator's, and that for electrons is the insulator's conduction edge less the channel's. By our own rule, the glass's valence edge passes over one filled level for every 20 anions, which in oxides usually puts it 0.2 to 0.7 eV under the highest, and with nitrogen can put it further. Its conduction edge passes over up to as many empty levels that are spread over fewer than ten atoms.", "run_times": ["r²SCAN and HSE06 on the channel in our DFT code, 2 runs (3 to 12 atoms): 8 to 30 s each on 16 vCPUs (AMD EPYC, Intel Xeon).", "melt, quench and vibrations of the glass with PET-MAD, 6 runs (110 atoms): 1,183 to 3,055 s each on 4 vCPUs (AMD EPYC, Intel Xeon).", "r²SCAN relaxation of the glass in our DFT code, 6 runs (110 atoms): 103 to 421 s each on 16 vCPUs (AMD EPYC, Intel Xeon).", "levels of the glass in our DFT code, once with HSE06 and twice with dielectric-dependent PBE0, 6 runs (110 atoms): 289 to 497 s each on 16 vCPUs (AMD EPYC).", "melt and quench of the film with PET-MAD, 16 runs (133 atoms): 1,150 to 2,644 s each on 4 vCPUs (AMD EPYC, Intel Xeon).", "relaxation of the sheet on the film with PET-MAD and D3, 16 runs (169 atoms): 269 to 745 s each on 4 vCPUs (AMD EPYC, Intel Xeon).", "r²SCAN+rVV10 relaxation of the stack in our DFT code, 16 runs (169 atoms): 70 to 185 s each on 16 vCPUs (AMD EPYC, Intel Xeon)."]}